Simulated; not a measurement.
{"formula": "Ag3PdF7", "space_group": "Cm", "property": "infrared spectrum", "method": {"name": "r²SCAN, from the harmonic vibrations at Γ and the Born charges", "program": "dft", "known_error": "In our tests of r²SCAN on 200 measured infrared and Raman lines of 41 crystals, half of the frequencies were within 1.6% and nine in ten within 7%, soft ones worst, but no intensity was compared with a measurement."}, "notes": ["By symmetry, the optical modes are 17A′ + 13A″, seen in both Raman and infrared spectra.", "Only a few kinds of bond are examined in naming a mode's motion, so it may also stretch others.", "The lines are at their harmonic, transverse frequencies. Stability away from Γ wasn't calculated. Intensities are areas, averaged over directions and for a mole of the formula as it's written. A relative one has the largest as 100. Brackets give the direction of the field that is absorbed. Only the main shares of the kinetic energy are given.", "The remaining notes are on the crystal's structure and ground state.", "r²SCAN puts Cu's and Ag's filled d levels too high, so such a compound's gap is typically 1 to 2 eV too narrow, and can close."], "caution": "The crystal's structure or ground state is in some doubt; see the notes after the results.", "values": {"infrared_active_lines": 30, "strongest_line_cm-1": 553, "its_intensity_km_per_mol": 416, "total_intensity_km_per_mol": 1801, "highest_polar_longitudinal_frequency_cm-1": 578, "lines": [{"frequency_cm-1": 38, "symmetry": "A″ (∥ b)", "relative_intensity": 5, "raman_active": true, "kinetic_energy": "Ag 69%, F 28%"}, {"frequency_cm-1": 60, "symmetry": "A″ (∥ b)", "relative_intensity": 4, "raman_active": true, "kinetic_energy": "Ag 62%, F 36%"}, {"frequency_cm-1": 66, "symmetry": "A′ (⊥ b)", "relative_intensity": 0, "raman_active": true, "kinetic_energy": "Ag 79%, F 16%"}, {"frequency_cm-1": 73, "symmetry": "A″ (∥ b)", "relative_intensity": 0, "raman_active": true, "kinetic_energy": "Ag 57%, F 42%"}, {"frequency_cm-1": 74, "symmetry": "A′ (⊥ b)", "relative_intensity": 2, "raman_active": true, "kinetic_energy": "Ag 89%"}, {"frequency_cm-1": 95, "symmetry": "A′ (⊥ b)", "relative_intensity": 11, "raman_active": true, "kinetic_energy": "Ag 46%, F 38%, Pd 16%"}, {"frequency_cm-1": 98, "symmetry": "A′ (⊥ b)", "relative_intensity": 4, "raman_active": true, "kinetic_energy": "F 87%", "motion": "turns PdF₆ groups"}, {"frequency_cm-1": 101, "symmetry": "A″ (∥ b)", "relative_intensity": 5, "raman_active": true, "kinetic_energy": "F 47%, Ag 41%"}, {"frequency_cm-1": 111, "symmetry": "A″ (∥ b)", "relative_intensity": 3, "raman_active": true, "kinetic_energy": "Ag 66%, F 26%"}, {"frequency_cm-1": 119, "symmetry": "A′ (⊥ b)", "relative_intensity": 6, "raman_active": true, "kinetic_energy": "F 73%, Ag 25%"}, {"frequency_cm-1": 137, "symmetry": "A″ (∥ b)", "relative_intensity": 0, "raman_active": true, "kinetic_energy": "F 65%, Ag 35%", "motion": "turns PdF₆ groups"}, {"frequency_cm-1": 139, "symmetry": "A′ (⊥ b)", "relative_intensity": 4, "raman_active": true, "kinetic_energy": "Ag 48%, Pd 30%, F 22%"}, {"frequency_cm-1": 156, "symmetry": "A′ (⊥ b)", "relative_intensity": 2, "raman_active": true, "kinetic_energy": "Ag 68%, F 21%"}, {"frequency_cm-1": 203, "symmetry": "A′ (⊥ b)", "relative_intensity": 3, "raman_active": true, "kinetic_energy": "F 99%", "motion": "bends PdF₆ groups"}, {"frequency_cm-1": 210, "symmetry": "A′ (⊥ b)", "relative_intensity": 5, "raman_active": true, "kinetic_energy": "F 96%", "motion": "bends PdF₆ groups"}, {"frequency_cm-1": 211, "symmetry": "A″ (∥ b)", "relative_intensity": 4, "raman_active": true, "kinetic_energy": "F 96%", "motion": "bends PdF₆ groups"}, {"frequency_cm-1": 226, "symmetry": "A′ (⊥ b)", "relative_intensity": 2, "raman_active": true, "kinetic_energy": "F 97%", "motion": "bends PdF₆ groups"}, {"frequency_cm-1": 234, "symmetry": "A″ (∥ b)", "relative_intensity": 0, "raman_active": true, "kinetic_energy": "F 98%", "motion": "bends PdF₆ groups"}, {"frequency_cm-1": 237, "symmetry": "A″ (∥ b)", "relative_intensity": 0, "raman_active": true, "kinetic_energy": "F 98%", "motion": "bends PdF₆ groups"}, {"frequency_cm-1": 252, "symmetry": "A′ (⊥ b)", "relative_intensity": 23, "raman_active": true, "kinetic_energy": "F 88%", "motion": "bends PdF₆ groups"}, {"frequency_cm-1": 274, "symmetry": "A′ (⊥ b)", "relative_intensity": 10, "raman_active": true, "kinetic_energy": "F 79%, Pd 20%", "motion": "bends PdF₆ groups"}, {"frequency_cm-1": 281, "symmetry": "A″ (∥ b)", "relative_intensity": 23, "raman_active": true, "kinetic_energy": "F 82%, Pd 17%", "motion": "bends PdF₆ groups"}, {"frequency_cm-1": 326, "symmetry": "A″ (∥ b)", "relative_intensity": 2, "raman_active": true, "kinetic_energy": "F 90%", "motion": "stretches Ag–F"}, {"frequency_cm-1": 332, "symmetry": "A′ (⊥ b)", "relative_intensity": 29, "raman_active": true, "kinetic_energy": "F 90%", "motion": "stretches Ag–F"}, {"frequency_cm-1": 451, "symmetry": "A′ (⊥ b)", "relative_intensity": 17, "raman_active": true, "kinetic_energy": "F 99%", "motion": "stretches Pd–F"}, {"frequency_cm-1": 470, "symmetry": "A′ (⊥ b)", "relative_intensity": 5, "raman_active": true, "kinetic_energy": "F 98%", "motion": "stretches Pd–F"}, {"frequency_cm-1": 473, "symmetry": "A″ (∥ b)", "relative_intensity": 12, "raman_active": true, "kinetic_energy": "F 98%", "motion": "stretches Pd–F antisymmetrically"}, {"frequency_cm-1": 539, "symmetry": "A′ (⊥ b)", "relative_intensity": 75, "raman_active": true, "kinetic_energy": "F 71%, Pd 29%", "motion": "stretches Pd–F antisymmetrically"}, {"frequency_cm-1": 547, "symmetry": "A″ (∥ b)", "relative_intensity": 76, "raman_active": true, "kinetic_energy": "F 71%, Pd 29%", "motion": "stretches Pd–F antisymmetrically"}, {"frequency_cm-1": 553, "symmetry": "A′ (⊥ b)", "relative_intensity": 100, "raman_active": true, "kinetic_energy": "F 71%, Pd 29%", "motion": "stretches Pd–F antisymmetrically"}]}, "structure": {"cell": {"a": 7.78, "b": 7.771, "c": 5.798, "beta": 118.3}, "sites": [["Ag", "2a", 0, 0, 0], ["Ag", "4b", 0.0012, 0.2366, 0.406], ["Pd", "2a", 0.4944, 0, -0.0852], ["F", "2a", 0.3564, 0, 0.1218], ["F", "2a", 0.6437, 0, 0.7268], ["F", "2a", 0.98, 0, 0.602], ["F", "4b", 0.1586, 0.3161, 0.1444], ["F", "4b", 0.3318, 0.1788, 0.6825]], "relaxed_in": "r²SCAN", "starting_structure": "a calculated one from the Alexandria database"}, "ground_state": {"method": "r²SCAN", "program": "dft", "energy_above_hull_meV_per_atom": 29, "magnetic_order": "none"}, "notes_on_the_results": {"notes": ["The Born charges, as means over directions and each element's atoms, are 1.16 for Ag, 2.65 for Pd and −0.88 for F. A line's dipole needn't follow from the mean Born charges, since their principal values run from 0.52 to 1.60 for Ag, from 1.62 to 3.21 for Pd and from −2.20 to 0.09 for F.", "The remaining notes are on the crystal's structure and ground state.", "The crystal's relaxation moved far from the starting structure."]}, "run_times": {"this_property": ["r²SCAN DFPT Γ-point phonons, permittivity and Born charges with their ground state (11 atoms, 144 k-points, further k-points of its own for the field's response): 2.1 min on 16 vCPUs (Intel Xeon).", "r²SCAN DFPT Γ-point phonons with their ground state (11 atoms, 567 k-points): 4.0 min on 16 vCPUs (Intel Xeon).", "Together these used 97 vCPU-minutes."]}}